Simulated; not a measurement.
{"formula": "KNaPuBr6", "space_group": "P-31c", "property": "Bader charges", "method": {"name": "r²SCAN+U (U = 1 eV on Pu), with Bader's analysis of the density", "program": "our DFT code", "known_error": "In our tests on over 100 crystals, our DFT code's and VASP's mean charges of an element differed by 0.01 e in the median, and by about 0.3 e at most, in perchlorates, where our DFT code's match a calculation with all the electrons."}, "notes": ["A Bader charge is not an oxidation state: in a salt it's usually smaller, and in an alloy it also counts how the atoms share the space.", "Our own script averages the atoms' charges, and gives any maximum of the density on a bond between two like atoms of a non-metal or metalloid to those atoms.", "The values leave out spin–orbit coupling.", "The remaining notes are on the crystal's structure and ground state.", "An order of f orbitals can distort a crystal far more here than it really does.", "r²SCAN+U can choose the wrong magnetic order, or give one to a crystal that really has none."], "caution": "The crystal's structure or ground state is in some doubt; see the notes after the results.", "structure": {"cell": {"a": 7.461, "c": 13.846}, "sites": [["K", "2b", 0, 0, 0], ["Na", "2c", "1/3", "2/3", 0.25], ["Pu", "2d", "2/3", "1/3", 0.25], ["Br", "12i", 0.0194, 0.3725, 0.6354]], "relaxed_in": "r²SCAN+U (U = 1 eV on Pu)", "starting_structure": "a calculated one from the Alexandria database"}, "values": {"mean_charges_e": {"K": 0.87, "Na": 0.88, "Pu": 2.13, "Br": -0.65}, "mean_basin_volumes_Å3": {"K": 23.2, "Na": 9.8, "Pu": 19.3, "Br": 44.7}}, "ground_state": {"method": "r²SCAN+U", "program": "our DFT code", "energy_above_hull_meV_per_atom": 10, "magnetic_order": "ferromagnetic", "kind_of_order_is_decided_in_this_method": false}, "notes_on_the_results": {"notes": ["The basins leave out 4% of the cell, where the density is under 0.001 electrons per bohr³.", "The remaining notes are on the crystal's structure and ground state.", "The ground state's moments on plutonium are the spins alone, without the orbital moments that spin–orbit coupling brings. The real moments on plutonium, and their order, may be quite different, or they may vanish.", "The magnetic order is undecided, since the lowest states are too close to rank with confidence. The spins lie 7.4 Å or more apart and hardly couple, so they would be paramagnetic at all but the lowest temperatures.", "An order of the f orbitals strains the crystal by up to 1.2% and shifts atoms by up to 0.05 Å, which is averaged out in the structure that is given."]}, "run_times": {"this_property": ["Our DFT code, r²SCAN+U single point with Bader charges (18 atoms, 60 k-points, spin-polarised): 44 s on 16 vCPUs (AMD EPYC)."]}}